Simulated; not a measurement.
{"formula": "KNp(SO4)2", "space_group": "P-1", "property": "surface energy and band edges", "of": {"face": "(0 0 1)", "termination": "SO, with O at 0.12 Å beneath it as cut"}, "method": {"name": "r²SCAN on a slab", "program": "dft"}, "notes": ["The cut breaks 10.5 K–O (2.67 to 2.89 Å) and 5.3 S–O (1.47 Å) bonds per nm², for the two new faces together.", "The slab is bare and stoichiometric. A learned potential (PET-OMat) chose its cut and starting positions, from which r²SCAN relaxed it.", "The values leave out spin–orbit coupling.", "The remaining notes are on the crystal's structure and ground state.", "A partly filled 5f shell has several states in r²SCAN, and a calculation can end in one that is up to 0.1 eV per atom above the lowest, with another gap and another ranking of the magnetic orders.", "The ground state's moments on neptunium are the spins alone, without the orbital moments that spin–orbit coupling brings. The real moments on neptunium, and their order, may be quite different, or they may vanish.", "r²SCAN puts the filled 5f levels of neptunium too high and the empty ones too low, so the real gap may be much wider than r²SCAN's, as it was by 1.5 to 2 eV in our tests of three dioxides.", "With spin–orbit coupling a gap in r²SCAN is usually too narrow, so it needn't be nearer the real one than the gap without.", "r²SCAN can choose the wrong magnetic order, or give one to a crystal that really has none."], "caution": "Some of these results are doubtful; see the notes after them.", "structure": {"cell": {"a": 5.437, "b": 7.007, "c": 8.382, "alpha": 86.26, "beta": 88.03, "gamma": 88.44}, "sites": [["K", "2i", 0.248, 0.348, 0.1808], ["Np", "2i", 0.3183, 0.1801, 0.6969], ["S", "2i", 0.224, 0.6927, 0.547], ["S", "2i", 0.2409, 0.8276, 0.0707], ["O", "2i", 0.0152, 0.716, 0.1041], ["O", "2i", 0.0275, 0.2267, 0.4794], ["O", "2i", 0.2153, 0.549, 0.6825], ["O", "2i", 0.2312, 0.9255, 0.9108], ["O", "2i", 0.2694, 0.9612, 0.199], ["O", "2i", 0.3275, 0.6107, 0.4008], ["O", "2i", 0.3911, 0.8515, 0.5793], ["O", "2i", 0.4616, 0.6963, 0.0778]], "relaxed_in": "r²SCAN", "starting_structure": "a measured one from the Crystallography Open Database", "slab": {"atoms": 48, "thickness_A": 16.7, "surface_cell": {"a": 5.44, "b": 7.01, "gamma": 88.4}}}, "values": {"surface_energy_J_per_m2": null, "ionisation_energy_eV": null, "electron_affinity_eV": null}, "ground_state": {"method": "r²SCAN", "program": "dft", "energy_above_hull_meV_per_atom": 0, "magnetic_order": "ferromagnetic", "kind_of_order_is_decided_in_this_method": false}, "notes_on_the_results": {"notes": ["The slab, or the cell that it's set against, may not have kept the crystal's state of spins and orbitals, since the slab has under a quarter of that cell's gap. So its figures are unreliable, and none is given as a value.", "The remaining notes are on the crystal's structure and ground state.", "The magnetic order is undecided, since the lowest states are too close to rank with confidence."], "on_the_method": {"known_error": "None applies, since it gives no value."}}, "run_times": {"this_property": ["The learned potential PET-OMat, first guess at the structure, which DFT may not use (24 atoms): 19 s on 4 vCPUs (AMD EPYC).", "The learned potential PET-OMat, screening and relaxations of candidate slabs, 4 runs: from 2.3 min (at most 96 atoms, 1 face) to 14 min (at most 96 atoms, 12 faces) on 16 vCPUs (AMD EPYC), summing to 24 min.", "r²SCAN relaxation in a fixed cell, 6 runs (spin-polarised, cell with vacuum): from 12 min (48 atoms, 6 k-points, 10 steps) to 57 min (72 atoms, 28 k-points, 5 steps) on 16 vCPUs (Intel Xeon), summing to 3.1 h.", "r²SCAN relaxation in a fixed cell, 2 runs (spin-polarised, cell with vacuum): 90 min (48 atoms, 9 k-points, 25 steps) and 92 min (72 atoms, 6 k-points, 15 steps) on 32 vCPUs (Intel Xeon).", "r²SCAN single point, 8 runs (spin-polarised): from 44 s (24 atoms, 48 k-points) to 52 min (72 atoms, 50 k-points, cell with vacuum) on 16 vCPUs, summing to 1.9 h.", "r²SCAN single point with band energies, 2 runs (spin-polarised): 56 s (24 atoms, 24 k-points, bands at 1 k-point) and 14 min (72 atoms, 12 k-points, bands at 29 k-points, cell with vacuum) on 16 vCPUs (Intel Xeon).", "HSE06 single point with band energies, 2 runs (24 atoms, 24 k-points, bands at 3 k-points, spin-polarised): 11 min each on 16 vCPUs (Intel Xeon).", "PBEsol+U single point, 2 runs (24 atoms, 8 k-points, spin-polarised): 12 to 29 s each on 4 vCPUs (AMD EPYC).", "PBEsol+U search for the lowest filling of the orbitals (24 atoms, 8 k-points, spin-polarised, light settings): 62 s on 4 vCPUs (AMD EPYC).", "HSE06 single point (48 atoms, 6 k-points, spin-polarised, cell with vacuum): 92 min on 16 vCPUs (Intel Xeon).", "Together these used 217 vCPU-hours.", "These runs were for 3 cuts of its faces together."]}}